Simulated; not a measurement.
{"formula": "ZnSnSbAs", "space_group": "R3m", "property": "Seebeck coefficient against doping and temperature", "of": {"carriers": "electrons"}, "method": {"name": "Boltzmann equation at a constant relaxation time, on HSE06's bands with spin–orbit coupling, as our own script fitted them to its levels and r²SCAN's", "program": "The DFT code and BoltzTraP2 26.3.1", "known_error": "In our tests on five undoped semimetals at 300 K, it had the wrong sign in two, and missed the measured coefficients by 8 to 79 μV/K, while it gave another, Fe₂VAl, a false gap of about 1 eV. In later tests with the DFT code on ScAs and WSi₂, whose bands overlap by over 1 eV, it had the right signs, and missed their small coefficients by up to 7 μV/K. In our tests on 16 doped crystals with gaps under 1 eV in r²SCAN, it missed 66 measured coefficients by 20 μV/K in the median, and nine in ten by under 70."}, "notes": ["BoltzTraP2 interpolated the bands from 396 k-points that symmetry leaves distinct, and misses further points near the edges by about 1 meV.", "Each mass is that of one parabolic band with as many electrons and the same conductivity or Seebeck coefficient. Those are of the electrons alone, and count the undoped crystal's own among them.", "The values without an axis are for grains of all orientations side by side.", "While one sign of carrier conducts, the coefficient depends on how the relaxation time changes with energy, and not on its length. The second set of values has scattering in proportion to the density of states, which in doped crystals missed measurements by more, nearly always falling short, and sometimes had the wrong sign.", "The highest power factor is sought among the dopings of 10¹⁷ to 10²¹ per cm³ that give the coefficient the carriers' own sign, and leave the Fermi level within 0.5 eV of the gap.", "Doping only moves the Fermi level in the static crystal's bands, which is crude at 10²¹ per cm³. Phonon drag and polarons are left out, and whether the crystal can be so doped or so heated isn't calculated."], "caution": "Some of these results are doubtful; see the notes after them.", "structure": {"cell": {"a": 4.262, "c": 21.247}, "sites": [["Zn", "3a", 0, 0, 0], ["Sn", "3a", 0, 0, 0.4716], ["Sb", "3a", 0, 0, 0.8686], ["As", "3a", 0, 0, 0.3502]], "relaxed_in": "r²SCAN+rVV10", "starting_structure": "a calculated one from the Alexandria database"}, "values": {"net_doping_per_cm3": [1e+18, 1e+19, 1e+20, 1e+21], "seebeck_coefficient_microvolt_per_K": {"300 K": [-393, -205, -67, null], "600 K": [-184, -279, -124, null], "900 K": [-109, -217, -168, null]}, "seebeck_coefficient_with_scattering_by_density_of_states_microvolt_per_K": {"300 K": [-336, -159, -36, null], "600 K": [-6, -204, -75, null], "900 K": [-23, -114, -106, null]}, "seebeck_coefficient_by_axis_microvolt_per_K": {"a": {"300 K": [-395, -208, -68, null], "600 K": [-107, -275, -126, null], "900 K": [-44, -180, -170, null]}, "c": {"300 K": [-390, -201, -65, null], "600 K": [-347, -285, -121, null], "900 K": [-260, -284, -166, null]}}, "conductivity_over_relaxation_time_1e18_per_ohm_m_s": {"300 K": [0.15, 1.5, 14, null], "600 K": [0.42, 1.5, 13, null], "900 K": [1.6, 2.1, 13, null]}, "conductivity_over_relaxation_time_by_axis_1e18_per_ohm_m_s": {"a": {"300 K": [0.13, 1.3, 12, null], "600 K": [0.42, 1.3, 12, null], "900 K": [1.6, 2.0, 12, null]}, "c": {"300 K": [0.2, 1.9, 17, null], "600 K": [0.4, 1.8, 16, null], "900 K": [1.4, 2.3, 15, null]}}, "undoped_seebeck_coefficient_microvolt_per_K": {"300 K": -4, "600 K": -84, "900 K": -90}, "undoped_seebeck_coefficient_with_scattering_by_density_of_states_microvolt_per_K": {"300 K": 282, "600 K": 67, "900 K": -11}, "undoped_seebeck_coefficient_by_axis_microvolt_per_K": {"a": {"300 K": 134, "600 K": 3, "900 K": -24}, "c": {"300 K": -478, "600 K": -314, "900 K": -252}}, "undoped_conductivity_over_relaxation_time_1e18_per_ohm_m_s": {"300 K": 0.014, "600 K": 0.38, "900 K": 1.5}, "undoped_conductivity_over_relaxation_time_by_axis_1e18_per_ohm_m_s": {"a": {"300 K": 0.017, "600 K": 0.41, "900 K": 1.6}, "c": {"300 K": 0.0097, "600 K": 0.31, "900 K": 1.3}}, "undoped_carriers_of_each_sign_per_cm3": {"300 K": 4.2e+16, "600 K": 1.5e+18, "900 K": 6.9e+18}, "fermi_level_above_the_conduction_band_bottom_eV": {"300 K": [-0.05, 0.02, 0.15, null], "600 K": [-0.13, -0.04, 0.14, null], "900 K": [-0.14, -0.09, 0.11, null]}, "conductivity_mass_in_electron_masses": {"300 K": [0.18, 0.18, 0.2, null], "600 K": [0.19, 0.2, 0.21, null], "900 K": [0.21, 0.21, 0.22, null]}, "seebeck_mass_in_electron_masses": {"300 K": [0.47, 0.47, 0.49, null], "600 K": [0.48, 0.48, 0.51, null], "900 K": [0.51, 0.51, 0.53, null]}, "highest_power_factor_over_relaxation_time_1e10_W_per_m_K2_s": {"300 K": 7.3, "600 K": 21, "900 K": 38}, "doping_at_that_power_factor_per_cm3": {"300 K": 3e+19, "600 K": 9e+19, "900 K": 2e+20}, "seebeck_coefficient_at_that_power_factor_microvolt_per_K": {"300 K": -131, "600 K": -129, "900 K": -120}, "gap_of_these_bands_eV": 0.24}, "ground_state": {"method": "r²SCAN+rVV10", "program": "dft", "energy_above_hull_meV_per_atom": 40, "magnetic_order": "none"}, "notes_on_the_results": {"notes": ["The bands are r²SCAN's, corrected by a fit to HSE06's own levels at 56 k-points. Near the edges the fit misses a point that is left out of it by about 2 meV, on average.", "The bands have a gap of 0.24 eV, against an overlap of 0.02 eV in r²SCAN with spin–orbit coupling.", "Within 0.3 eV of their bottom, the conduction bands have minima at the zone-boundary point k = (0, 0.5, 1) (3 valleys) and at Γ (one valley, 0.26 eV higher). Here k is in the reciprocal axes of the conventional cell. Valleys with a barrier of under 15 meV between them count as one.", "The undoped crystal's own electrons and holes change the coefficient by 10 μV/K or more up to 10¹⁹ per cm³ at 600 K and up to 10¹⁹ at 900 K, and the second set's often at heavier doping and lower temperature too. Those values hang on the gap, and on giving electrons and holes the same relaxation time.", "The undoped values hang on the gap, and the coefficient above all on the assumption that electrons and holes have the same relaxation time. At 300 and 600 K the two sets disagree even in its sign, so the bands alone don't settle it. At 300 K they hold only for a perfect crystal, since a real one's defects can outnumber so few carriers.", "A null Seebeck coefficient at one doping is where the Fermi level would lie over 0.5 eV beyond the gap, which wasn't calculated.", "The remaining notes are on the crystal's structure and ground state.", "In r²SCAN+rVV10, a gap as narrow as this crystal's is often half the real one, or less."]}, "run_times": {"this_property": ["r²SCAN single point, 2 runs (4 atoms): 4 s (108 k-points) and 7 s (392 k-points) on 4 vCPUs (AMD EPYC).", "r²SCAN single point with band energies, 4 runs (4 atoms, 242 k-points): from 6 s (bands at 15 k-points) to 16 s (bands at 150 k-points) on 4 vCPUs (AMD EPYC), summing to 35 s.", "r²SCAN+SOC single point with band energies, 3 runs (4 atoms, 196 k-points): from 13 s (bands at 10 k-points) to 20 s (bands at 48 k-points) on 4 vCPUs (AMD EPYC), summing to 47 s.", "r²SCAN+SOC single point with band energies, 3 runs (4 atoms, 196 k-points): from 14 s (bands at 116 k-points) to 19 s (bands at 162 k-points) on 16 vCPUs (AMD EPYC), summing to 50 s.", "Gaussian-process model of a hybrid's correction to the bands, 3 runs: 1 to 2 s each on 4 vCPUs (Intel Xeon), summing to 4 s.", "HSE06+SOC single point with band energies, 2 runs (4 atoms, 64 k-points, light settings): 1.7 min (bands at 26 k-points) and 1.8 min (bands at 20 k-points) on 16 vCPUs (AMD EPYC).", "BoltzTraP2, band interpolation and Boltzmann transport (4 atoms, 10 bands, 396 irreducible k-points): 24 s on 4 vCPUs (Intel Xeon).", "BoltzTraP2, band interpolation and search for valleys (4 atoms, 10 bands, 396 irreducible k-points): 18 s on 4 vCPUs (Intel Xeon).", "Together these used 79 vCPU-minutes."]}}